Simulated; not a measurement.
{"formula": "K3MnO3", "space_group": "P2_1/c", "property": "refractive index and optical absorption", "method": {"name": "r²SCAN+U by independent particles, moved to HSE06's gap, without excitons, local fields, phonons or spin–orbit coupling", "program": "dft", "known_error": "We have no test on magnets, and in our tests on 54 other crystals with direct gaps over 1.2 eV, it missed the refractive index measured below the gap by 3% on average."}, "notes": ["In a magnet one shift for all transitions is crude, and those within an ion's own shell, which colour many such crystals, are missing.", "The onsets share the error of HSE06's gap. In our tests on 44 magnetic insulators of 3d metals, HSE06 missed the measured gap, mostly an edge of absorption, by 0.7 eV on average, and was usually too wide.", "The remaining notes are on the crystal's structure and ground state.", "In our tests on oxides, the gap in r²SCAN with a U missed measured ones by 0.5 eV on average, and was about as often too wide as too narrow.", "r²SCAN+U can choose the wrong magnetic order, or give one to a crystal that really has none."], "structure": {"cell": {"a": 6.605, "b": 11.461, "c": 6.721, "beta": 96.14}, "sites": [["K", "4e", 0.0218, 0.2245, 0.0789], ["K", "4e", 0.3481, 0.5117, 0.6424], ["K", "4e", 0.4726, 0.2108, 0.4958], ["Mn", "4e", 0.1577, 0.5039, 0.1593], ["O", "4e", 0.1096, 0.0748, 0.4021], ["O", "4e", 0.275, 0.1195, 0.8076], ["O", "4e", 0.3012, 0.6281, 0.2829]], "relaxed_in": "r²SCAN+U (U = 1.7 eV on Mn)", "starting_structure": "a measured one from the Crystallography Open Database"}, "values": {"refractive_index_at_long_wavelengths": 1.75, "electronic_permittivity": 3.06, "refractive_index_at_589_nm": 1.8, "refractive_index_at_589_nm_by_polarisation": {"at 41° from a": 1.69, "along b": 1.83, "at 47° from c": 1.87}, "birefringence_at_long_wavelengths": 0.144, "birefringence_at_589_nm": 0.175, "abbe_number": 18, "onset_of_direct_absorption_at_1_per_μm_eV": 3.23, "onset_above_band_gap_eV": 0.08, "onset_of_direct_absorption_at_10_per_μm_eV": 3.39, "direct_absorption_at_589_nm_per_μm": 0, "efficiency_of_an_ideal_solar_cell_0.5_μm_thick_by_direct_absorption_percent": 2.5}, "ground_state": {"method": "r²SCAN+U", "program": "dft", "energy_above_hull_meV_per_atom": 0, "magnetic_order": "antiferromagnetic"}, "notes_on_the_results": {"notes": ["Every transition is moved up by 0.98 eV, which makes the least direct gap 3.18 eV, as in HSE06. The band gap in HSE06 is 3.16 eV, and without phonons nothing is absorbed between the two.", "The transition across r²SCAN+U's least direct gap, at Γ, is weak: its Kane energy 2|p|²/m is 0.35 eV, as a mean over polarisations. That is summed over the 3 transitions within about 0.03 eV of the lowest. No transition at that point up to 3.0 eV higher has a mean Kane energy of 1 eV.", "Some polarisation reaches 1 per μm at 3.21 eV, and at 3.30 eV all of them do, a spread of 0.10 eV. The first polarisation lies at 43° from a and the last at 24° from c, 78° apart.", "Up to 10 eV, the mean ε₂, smoothed, has 6 peaks, of which the lowest in energy and the most prominent are 0.66 at 3.4 eV, 3.0 at 5.1 eV, 2.8 at 6.1 eV and 2.7 at 7.6 eV.", "Sunlight (AM1.5G) offers 1.2 mA/cm² above the band gap of 3.16 eV, of which a film 500 nm thick on a mirror, with no reflection at its front, absorbs 0.9. With only the radiative loss of a perfect absorber with that gap, a film's efficiency would be 2.5%."]}, "run_times": {"this_property": ["HSE06 single point with band energies (28 atoms, 18 k-points, bands at 7 k-points, spin-polarised): 4.0 min on 32 vCPUs (Intel Xeon).", "r²SCAN+U single point with independent-particle optics, 2 runs (28 atoms, 90 k-points, spin-polarised): 2.3 min (1 k-point for the optics, 63 empty bands) and 46 min (120 empty bands) on 16 vCPUs (AMD EPYC).", "Together these used 15 vCPU-hours."]}}